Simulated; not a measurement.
{"formula": "LaPdAgSn2", "space_group": "P4/nmm", "property": "Bader charges", "method": {"name": "r²SCAN, with Bader's analysis of the density", "program": "our DFT code", "known_error": "In our tests on over 100 crystals, our DFT code's and VASP's mean charges of an element differed by 0.01 e in the median, and by about 0.3 e at most, in perchlorates, where our DFT code's match a calculation with all the electrons."}, "notes": ["Sites are numbered by element in the order of the structure's list, and are given only where an element's atoms differ by 0.05 e or more.", "A Bader charge is not an oxidation state: in a salt it's usually smaller, and in an alloy it also counts how the atoms share the space.", "Our own script averages the atoms' charges, and gives any maximum of the density on a bond between two like atoms of a non-metal or metalloid to those atoms.", "Electrons between the atoms, as in an electride, count as an atom's unless the density has a maximum there.", "The values leave out spin–orbit coupling."], "values": {"mean_charges_e": {"La": 1.57, "Pd": -1.04, "Ag": -0.46, "Sn": -0.04}, "charges_of_unlike_sites_e": {"Sn1": 0.16, "Sn2": -0.24}, "mean_basin_volumes_Å3": {"La": 24.2, "Pd": 23.0, "Ag": 22.4, "Sn": 24.1}}, "structure": {"origin_choice": 2, "cell": {"a": 4.598, "c": 11.144}, "sites": [["La", "2c", 0.25, 0.25, 0.2517], ["Pd", "2c", 0.25, 0.25, 0.6237], ["Ag", "2a", 0.75, 0.25, 0], ["Sn", "2b", 0.75, 0.25, 0.5], ["Sn", "2c", 0.25, 0.25, 0.8577]], "relaxed_in": "r²SCAN", "starting_structure": "a calculated one from the Open Quantum Materials Database"}, "ground_state": {"method": "r²SCAN", "program": "our DFT code", "energy_above_hull_meV_per_atom": 0, "magnetic_order": "none"}, "run_times": {"this_property": ["Our DFT code, r²SCAN single point with Bader charges (10 atoms, 384 k-points): 31 s on 4 vCPUs (AMD EPYC)."]}}